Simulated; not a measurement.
{"formula": "K2Pb2O3", "space_group": "I2_13", "property": "second-order optical susceptibility", "method": {"name": "r²SCAN perturbation theory to third order, for the electrons at low frequency with the ions held", "program": "The DFT code, with our own scripts for the figures over directions", "known_error": "In our tests on 17 crystals with gaps over 1.5 eV in r²SCAN, a main entry was typically 15% from the one measured with infrared light and at worst 3 times it, in NaNO₂, and small entries were far rougher."}, "notes": ["The response has local fields but no excitons, and keeps r²SCAN's own gap, which is about 2.0 eV on its k-mesh, though a mesh can miss the band edges.", "d is half of χ⁽²⁾, in Voigt's notation with x, y and z along a, b and c. Symmetry, and Kleinman's at low frequency, gives the entries that aren't listed, and all change sign in the inverted crystal.", "A powder's d is Kurtz and Perry's root mean square over orientations, which ignores phase matching. The largest d is a size, without its sign.", "Miller's ratio is the powder's d over the cube of the mean linear susceptibility.", "A direction in square brackets is a lattice vector's.", "The tests that give the known error had no compound of Pb.", "The values leave out spin–orbit coupling.", "The remaining notes are on the crystal's structure and ground state.", "The gap in r²SCAN is typically 20 to 30% too narrow, by our tests.", "With spin–orbit coupling a gap in r²SCAN is usually too narrow, so it needn't be nearer the real one than the gap without."], "caution": "The crystal's structure or ground state is in some doubt; see the notes after the results.", "structure": {"cell": {"a": 8.45}, "sites": [["K", "8a", 0.0239, 0.0239, 0.0239], ["Pb", "8a", 0.2567, 0.2567, 0.2567], ["O", "12b", 0.2858, 0, 0.25]], "relaxed_in": "r²SCAN", "starting_structure": "a measured one from the Crystallography Open Database"}, "values": {"powder_d_pm_per_V": 0.78, "largest_d_with_pump_and_harmonic_polarised_alike_pm_per_V": 1.06, "light_polarised_for_that_d": "along [111]", "d_pm_per_V": {"d14": -0.92}, "refractive_index": 2.163, "miller_ratio_pm_per_V": 0.016}, "ground_state": {"method": "r²SCAN", "program": "dft", "energy_above_hull_meV_per_atom": 0, "magnetic_order": "none"}, "notes_on_the_results": {"notes": ["The remaining notes are on the crystal's structure and ground state.", "Learned potentials relaxed some other structures of this formula and put them higher, and DFT didn't calculate them, so one may still be lower."]}, "run_times": {"this_property": ["r²SCAN DFPT Raman tensors and χ⁽²⁾ with their ground state (14 atoms, 4×4×4 k-mesh, 6×6×6 k-mesh for the density and further k-points of its own for the field's response): 3.2 min on 16 vCPUs (AMD EPYC)."]}}